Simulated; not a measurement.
{"formula": "MnCoAs6", "space_group": "C2/m", "property": "altermagnetism and spin splitting", "method": {"name": "r²SCAN", "program": "The DFT code and BoltzTraP2 26.3.1", "known_error": "Its classing of a given order agreed with a second analysis for all 137 antiferromagnets in our tests, and r²SCAN overstated the largest splitting by 40% in the one metal that we set against photoemission (Yang et al., arXiv:2405.12575)."}, "notes": ["The remaining notes are on the crystal's structure and ground state.", "r²SCAN puts the magnetic metals Cr, Fe and Co too low in energy beside many of their compounds, so one that has been made can seem unstable, most of all where that element is among its competing phases.", "r²SCAN can give a metal moments that are too large, or that the real one lacks, and can choose the wrong order."], "structure": {"cell": {"a": 11.773, "b": 8.358, "c": 8.4, "beta": 134.58}, "sites": [["Mn", "4e", 0.25, 0.25, 0], ["Co", "4f", 0.25, 0.25, 0.5], ["As", "4i", 0.1473, 0, 0.7929], ["As", "4i", 0.1614, 0, 0.5121], ["As", "8j", 0.0072, 0.3518, 0.3531], ["As", "8j", 0.1477, 0.1552, 0.1562]], "relaxed_in": "r²SCAN", "starting_structure": "a calculated one from the Alexandria database"}, "values": {"is_altermagnet": true, "largest_spin_moment_within_a_sphere_μB": 2.87, "wave_type": "d", "mean_splitting_in_the_top_1_eV_of_filled_states_eV": 0.073, "mean_splitting_in_the_bottom_1_eV_of_empty_states_eV": 0.11, "largest_splitting_in_those_filled_states_eV": 0.472, "largest_spin_polarisation_of_a_current_percent": 17, "is_clearly_below_other_sorts_of_order": null, "best_other_order_less_best_altermagnet_meV_per_magnetic_atom": 32}, "ground_state": {"method": "r²SCAN", "program": "dft", "energy_above_hull_meV_per_atom": 48, "magnetic_order": "antiferromagnetic"}, "notes_on_the_results": {"notes": ["In the calculated order, spins are opposed in all of the Mn–Mn pairs at 4.18 Å and in all at 5.89 Å. The real crystal's pattern can be another.", "It is an altermagnet, of d-wave type. No translation or inversion takes one spin's atoms to the other's, but a twofold rotation does. So the two spins' bands are split, with a sign that changes across two surfaces through Γ. Of the orders that were searched, the best that isn't an altermagnet lies 32 meV per Mn higher. An order that alternates from cell to cell is no altermagnet. For each of the 5 distinct ways to double the cell, the one that is most like this order was also run, with no atom moved from this order's own relaxed structure. The lowest of those, which alternates across the (2 0 −1) planes, lies 73 meV per Mn higher. The energy that is given for the best other order counts the lowest of the doubled cells too.", "The splittings leave out spin–orbit coupling, and are between each band and the same band of the other spin at its k-point. A mean splitting is over a mesh of 251 k-points that is skewed to keep off the planes where symmetry allows no splitting. The largest splitting found in the top 1 eV of the filled states is 0.47 eV, between −0.27 and +0.20 eV from the Fermi level, at a point near k = (0.56, 0.29, −0.33). Bands are paired in order of energy, which understates a splitting where they cross. By BoltzTraP2, at 300 K and with one relaxation time for both spins, a current is polarised by up to 17%, one way roughly along [2 3 0] and the other way roughly along [2 −3 0]. Here k is in the reciprocal axes of the conventional cell."]}, "run_times": {"this_property": ["r²SCAN single point with band energies (16 atoms, 288 k-points, bands at 125 k-points, spin-polarised): 90 s on 16 vCPUs (AMD EPYC).", "BoltzTraP2, band interpolation and Boltzmann transport for one spin (16 atoms, 5 bands, 365 irreducible k-points): 3 s on 16 vCPUs (AMD EPYC).", "r²SCAN single point, 6 runs (spin-polarised): from 42 s to 1.7 min (both of those: 32 atoms, 96 k-points) on 16 vCPUs, summing to 7.2 min.", "Together these used 2.3 vCPU-hours."]}}